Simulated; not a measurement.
{"formula": "Cs2CdSnSe4", "space_group": "I-42m", "property": "relaxed structure and formation energy", "method": {"name": "r²SCAN+rVV10", "program": "dft", "known_error": "On compounds with a large volume per atom in our tests, it missed measured formation enthalpies by 0.06 eV per atom and volumes by 1.7% on average. Its competing phases and elements may have used any of our builds. Put on one zero, their energies agreed within 0.13 meV per atom in nine of ten, but about one magnetic run in fifty ended in another state."}, "notes": ["A learned potential took the relaxation's first steps, and DFT finished it. No distortion of lower symmetry was looked for, except any that an order of spins or orbitals brings, so the crystal may be unstable against one.", "The values with spin–orbit coupling rest on a further run, with no atom moved. All the others leave it out.", "The hull is built from a list of measured and predicted phases of these elements, in the same method. Most of those were relaxed by a learned potential and then loosely by DFT, which in a few left the potential's cell as it was.", "The formation energy is relative to bcc Cs, hcp Cd, grey Sn and trigonal Se.", "Our list of phases has no other structure of this formula, so none was compared.", "The gap in r²SCAN+rVV10 is typically 20 to 30% too narrow, by our tests.", "With spin–orbit coupling a gap in r²SCAN+rVV10 is usually too narrow, so it needn't be nearer the real one than the gap without."], "values": {"formation_energy_eV_per_atom": -1.022, "energy_above_hull_meV_per_atom": 0, "cohesive_energy_eV_per_atom": 3.17, "band_gap_eV": 2.16, "gap_is_direct": true, "least_direct_gap_eV": 2.16, "density_g_per_cm3": 5.15, "volume_Å3_per_atom": 32.78, "magnetic_order": "none", "formation_energy_with_spin_orbit_eV_per_atom": -1.021, "band_gap_with_spin_orbit_eV": 2.03, "least_direct_gap_with_spin_orbit_eV": 2.03, "dimensions_of_bonding": 3, "is_polar": false, "nearest_neighbours_Å": {"Sn–Se": 2.56, "Cd–Se": 2.71, "Cs–Cs": 3.57}, "neighbours": {"Cs": "2 Cs at 3.57 Å and 8 Se (4 at 3.63 and 4 at 3.74 Å) [CsSe₈ square antiprism]", "Cd": "4 Se at 2.71 Å [CdSe₄ tetrahedron, angles 91 to 119°]", "Sn": "4 Se at 2.56 Å [SnSe₄ tetrahedron, angles 98 to 115°]", "Se": "1 Sn at 2.56 Å, 1 Cd at 2.71 Å (Sn–Se–Cd 85°) and 4 Cs (2 at 3.63 and 2 at 3.74 Å)"}, "shortest_distances_of_other_pairs_Å": {"Cd–Sn": 3.57}, "lowest_mixture_of_other_formulas": [{"formula": "Cs2SnSe3", "space_group": "C2/m", "share_of_atoms": 0.75, "formation_energy_eV_per_atom": -1.111, "structure_is_from": "the Materials Project"}, {"formula": "CdSe", "space_group": "P6_3mc", "share_of_atoms": 0.25, "formation_energy_eV_per_atom": -0.726, "structure_is_from": "the Materials Project"}], "energy_above_that_mixture_meV_per_atom": -7}, "structure": {"cell": {"a": 8.569, "c": 7.143}, "sites": [["Cs", "4c", 0, 0.5, 0], ["Cd", "2a", 0, 0, 0], ["Sn", "2b", 0, 0, 0.5], ["Se", "8i", 0.1596, 0.1596, 0.2657]], "relaxed_in": "r²SCAN+rVV10", "before_relaxation": {"source": "a calculated one, made by putting other elements into a structure from the Materials Project or the Crystallography Open Database and relaxing it with the learned potential PET-OMat", "space_group": "I-42m", "cell": {"a": 8.807, "c": 7.28}, "sites": [["Cs", "4c", 0, 0.5, 0], ["Cd", "2a", 0, 0, 0], ["Sn", "2b", 0, 0, 0.5], ["Se", "8i", 0.1565, 0.1565, 0.266]]}}, "notes_on_the_results": {"notes": ["Through its 4 Se, Cd shares edges with 2 Sn. Through its 4 Se, Sn shares edges with 2 Cd. That count leaves out Cs.", "No moments survive from a start with parallel spins.", "The band gap is direct, at Γ."]}, "run_times": {"relaxation_and_ground_state": ["The learned potential PET-MAD, first guess at the structure, which DFT may not use (8 atoms): 8 s on 4 vCPUs (AMD EPYC).", "r²SCAN+rVV10 single point, 3 runs (8 atoms): from 8 s (3×3×3 k-mesh) to 21 s (32 k-points, spin-polarised) on 4 vCPUs (Intel Xeon), summing to 44 s.", "r²SCAN+rVV10 relaxation (8 atoms, 32 k-points, 5 steps): 14 s on 4 vCPUs (Intel Xeon 6975P-C).", "r²SCAN+rVV10 single point with band energies, 2 runs (8 atoms, 32 k-points): 6 s (bands at 3 k-points) and 34 s (bands at 36 k-points) on 4 vCPUs.", "r²SCAN+rVV10+SOC single point with band energies, 2 runs (8 atoms, 3×3×3 k-mesh): 24 s (with a search for the band edges over many further k-points) and 26 s (bands at 8 k-points) on 4 vCPUs (Intel Xeon 6975P-C).", "Together these used 10 vCPU-minutes."]}}